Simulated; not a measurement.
{"formula": "Hf5Si4", "space_group": "P4_12_12", "property": "orbital make-up of the electronic states", "method": {"name": "r²SCAN, with Löwdin's projections of the states", "program": "our DFT code", "known_error": "In our tests on 61 crystals, our DFT code and VASP agreed within 0.05 eV on a centre and 1 point on a share nine times in ten, but another choice of orbitals often changes a share by 10 to 60% of itself, and typically moves a centre by 0.1 eV, or by 0.3 for an early metal's d and 0.7 for a metal's p."}, "notes": ["Our DFT code projects the states on free atoms' orbitals, made orthogonal by Löwdin's method, and our own script averages over energy, so counts and shares are approximate.", "A shell's centre is the mean energy of the middle 80% of its filled states, over all its element's atoms, and its marks are the means around their 10% and 90% points. Its count includes its share of the bonds, so a formally empty shell has one too.", "Energies are from the Fermi level, and states are counted down to −17 eV. A shell may have gaps between its marks, so its centre is a mean and needn't be a level. Weight in a distant band can pull a mark far out, and the centre too.", "Densities of states are of both spins, and are converged to about 5%, except beside narrow peaks and in dips. Those at the Fermi level are averaged over about 0.1 eV, so beside a steep edge they take in its tail.", "The rest of the states lies in shells that aren't named, such as most elements' outer s, or in no orbital, as between the atoms. Most metals' empty p shells aren't projected on, so their neighbours' counts and shares take in part of that weight.", "These states are calculated without spin–orbit coupling, which would split Hf 5d."], "caution": "The crystal's structure or ground state is in some doubt; see the notes after the results.", "structure": {"cell": {"a": 7.036, "c": 12.838}, "sites": [["Hf", "4a", 0.1745, 0.1745, 0], ["Hf", "8b", 0.0007, 0.8533, 0.1235], ["Hf", "8b", 0.002, 0.6524, 0.7165], ["Si", "8b", 0.0484, 0.3016, 0.8132], ["Si", "8b", 0.1464, 0.7958, 0.9271]], "relaxed_in": "r²SCAN", "starting_structure": "a calculated one from the Materials Project"}, "values": {"filled_shells": {"Hf 5d": {"electrons_per_atom": 3.2, "centre_eV": -2.27, "lower_mark_eV": -6.6, "upper_mark_eV": -0.4}, "Si 3p": {"electrons_per_atom": 2.9, "centre_eV": -3.28, "lower_mark_eV": -6.4, "upper_mark_eV": -1.5}}, "states_at_the_fermi_level_per_eV_per_atom": 0.51, "mean_states_per_eV_per_atom_in_ranges_from_the_fermi_level": {"−1.5 to 0 eV": 0.6, "−0.3 to 0 eV": 0.55, "0 to 0.3 eV": 0.39, "0 to 1.5 eV": 0.31}, "shares_at_the_fermi_level_percent": {"Hf 5d": 83, "Si 3p": 10, "the rest": 7}, "states_at_the_fermi_level_per_eV_per_atom_of_its_element": {"Hf 5d": 0.76, "Si 3p": 0.12}}, "ground_state": {"method": "r²SCAN", "program": "our DFT code", "energy_above_hull_meV_per_atom": 6, "magnetic_order": "none"}, "notes_on_the_results": {"notes": ["Within 1.5 eV of the Fermi level the density of states, per eV and atom and averaged over about 0.1 eV, is highest (0.78) at −0.55 eV. It stays above half of that from −1.38 to +0.13 eV. Within 1.5 eV of the Fermi level it is lowest (0.13) at +0.75 eV.", "The remaining notes are on the crystal's structure and ground state.", "Learned potentials relaxed some other structures of this formula and put them higher, and DFT didn't calculate them, so one may still be lower."]}, "run_times": {"this_property": ["Our DFT code, r²SCAN single point with density of states (36 atoms, 75 k-points, 500-point k-mesh for the density of states): 6.5 min on 16 vCPUs (AMD EPYC)."]}}